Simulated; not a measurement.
{"formula": "Ta3O8", "space_group": "Pmma", "property": "magnetic ground state among collinear orders", "method": {"name": "r²SCAN", "program": "dft", "known_error": "On oxides and halides that come out as metals without a U in our tests, it told rightly whether a magnet has a net moment or is an antiferromagnet in 25 of 44, and gave moments to 32 of 38 that have no magnetic order. Its competing phases and elements may have used one too. Put on one zero, their energies agreed within 0.13 meV per atom in nine of ten, but about one magnetic run in fifty ended in another state."}, "notes": ["The moments are spins alone, and a site's is that within a sphere whose radius is about 0.4 of its atom's shortest bond.", "A label such as O1 counts that element's sites, in the structure's order.", "The values with spin–orbit coupling rest on a further run, with no atom moved and the spins started along c. All the others leave it out.", "Without a U, r²SCAN can turn an insulating oxide or halide with moments into a metal.", "r²SCAN can give a metal moments that are too large, or that the real one lacks, and can choose the wrong order."], "caution": "Some of these results are doubtful; see the notes after them.", "values": {"magnetic_order": "ferromagnetic", "kind_of_order_is_decided_in_this_method": false, "net_moment_μB_per_formula_unit": 1.0, "magnetisation_T": 0.079, "site_moments_μB": {"O1": 0.2, "O2": 0.11, "O3": 0.22, "O4": 0.09, "O5": 0.09, "O6": 0.09, "O7": 0.11, "O8": 0.1, "O9": 0.19, "O10": 0.19}, "spin_polarisation_at_fermi_level_percent": -87, "whole_band_gap_of_the_insulating_spin_eV": 3.36, "with_spin_orbit": {"sizes_of_spin_moments_μB": {"O": {"from": 0.08, "to": 0.21}}, "net_spin_moment_μB_per_formula_unit": 0.99}, "without_it_on_the_same_k_points": {"sizes_of_spin_moments_μB": {"O": {"from": 0.08, "to": 0.21}}, "net_spin_moment_μB_per_formula_unit": 0.99}, "list_of_orders": [{"order": "parallel spins", "energy_meV_per_magnetic_atom": 0}, {"order": "spins opposed in all of the O1–O3 pairs at 4.66 Å (0.2 μB on only 2/3 of the O)", "energy_meV_per_magnetic_atom": 2.2}, {"order": "spins opposed in half of the O3–O9 pairs at 3.77 Å, half of the O10–O9 pairs at 3.86 Å and half of the O1–O3 pairs at 4.66 Å (0.2 μB on only 2/3 of the O)", "energy_meV_per_magnetic_atom": 2.4}]}, "structure": {"cell": {"a": 16.848, "b": 3.886, "c": 9.03}, "sites": [["Ta", "2e", 0.25, 0, 0.0584], ["Ta", "2e", 0.25, 0, 0.6915], ["Ta", "4i", 0.0596, 0, 0.8142], ["Ta", "4i", 0.1296, 0, 0.4011], ["O", "2a", 0, 0, 0], ["O", "2e", 0.25, 0, 0.4636], ["O", "2f", 0.25, 0.5, 0.0495], ["O", "2f", 0.25, 0.5, 0.6974], ["O", "4i", 0.0218, 0, 0.3338], ["O", "4i", 0.132, 0, 0.6254], ["O", "4i", 0.1673, 0, 0.2011], ["O", "4i", 0.175, 0, 0.88], ["O", "4j", 0.0613, 0.5, 0.8258], ["O", "4j", 0.129, 0.5, 0.4125]], "relaxed_in": "r²SCAN", "starting_structure": "a calculated one from the Alexandria database"}, "ground_state": {"method": "r²SCAN", "program": "dft", "energy_above_hull_meV_per_atom": 91}, "notes_on_the_results": {"notes": ["By their coarse meshes of k-points, the list's energies can be several meV off.", "The polarisation is averaged over about 0.1 eV, and is negative since it favours the minority spin.", "The magnetic order is undecided, since the lowest states are too close to rank with confidence. One of them has opposed spins and no net moment, and the values are for another.", "This is the lowest state found from 15 collinear starts. The list's distances and energies, per magnetic atom, are from rougher runs with fewer k-points, on the structure relaxed from parallel spins. With the two compared states relaxed and with the full k-points, the best other state (spins opposed in none of the O3–O9 pairs at 3.77 Å, all of O10–O9 at 3.86 Å and half of O1–O3 at 4.66 Å) lies 2.3 meV per magnetic atom higher. The list leaves out the state without moments, which lies at +10.8. The atoms that count as magnetic here are 44% of the O.", "The ground state's Fermi level lies about 0.5 eV below a gap of about 2.7 eV, with 4 holes between them for every 44 atoms. It is a half-metal, with its gap in the majority spin. The polarisation's average reaches an edge of that gap, so the polarisation isn't a half-metal's 100% in the other spin, and the crystal may only be near one."]}}